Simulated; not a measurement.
{"formula": "Y2SnSi", "space_group": "P2_1/m", "property": "plasma frequency and Fermi velocity", "method": {"name": "r²SCAN", "program": "The DFT code and BoltzTraP2 26.3.1", "known_error": "In our tests on 28 metals, its plasma frequencies missed the measured ones by 13% in the median and were mostly too high, most of all in the magnets Fe and FeSn, at 1.7 and 2.6 times the measured."}, "notes": ["BoltzTraP2 interpolated the bands from 293 irreducible k-points. The sums over the Fermi surface are at 300 K, without spin–orbit coupling. The plasma frequency is Drude's, unscreened. All electrons are taken to have one mean free path λ, which isn't calculated. Correlations that make electrons heavier are left out."], "structure": {"cell": {"a": 5.967, "b": 4.041, "c": 8.592, "beta": 107.78}, "sites": [["Y", "2e", 0.1916, 0.25, 0.4201], ["Y", "2e", 0.7252, 0.25, 0.9402], ["Sn", "2e", 0.622, 0.25, 0.2908], ["Si", "2e", 0.118, 0.25, 0.7945]], "relaxed_in": "r²SCAN", "starting_structure": "a calculated one from the Alexandria database"}, "values": {"plasma_frequency_eV": 3.47, "rms_fermi_velocity_1e5_m_per_s": 4.95, "resistivity_times_mean_free_path_1e-16_ohm_m2": 20.9, "lowest_plasma_frequency_eV": 1.62, "highest_plasma_frequency_eV": 5.2, "resistivity_times_mean_free_path_along_best_axis_1e-16_ohm_m2": 9.22, "resistivity_times_mean_free_path_along_worst_axis_1e-16_ohm_m2": 92.1}, "ground_state": {"method": "r²SCAN", "program": "dft", "energy_above_hull_meV_per_atom": 44, "magnetic_order": "none"}, "notes_on_the_results": {"notes": ["The plasma frequency is 5.20 eV along b, 2.54 at 15° from a and 1.62 at 15° from the normal to the ab plane, with a root mean square of 3.47. On their own k-mesh, these sums have 0.46 states per eV and atom at the Fermi level.", "The resistivity times λ is 9.22 × 10⁻¹⁶ Ω m² along b, 40.9 at 15° from a and 92.1 at 15° from the normal to the ab plane, with a harmonic mean of 20.9."]}, "run_times": {"this_property": ["r²SCAN single point with band energies, 3 runs (8 atoms, 240 k-points): from 12 s (bands at 112 k-points) to 15 s (bands at 293 k-points) on 16 vCPUs (AMD EPYC), summing to 39 s.", "BoltzTraP2, band interpolation and Boltzmann transport, 2 runs (8 atoms, 5 bands): 4 s (112 irreducible k-points) and 4 s (293 irreducible k-points) on 4 vCPUs (AMD EPYC).", "Together these used 11 vCPU-minutes."]}}